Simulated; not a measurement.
{"formula": "ZrNi", "space_group": "Cmcm", "property": "relaxed structure and ground state", "method": {"name": "optB86b-vdW", "program": "VASP 6.6.1", "in_general": "The crystal is relaxed with density functional theory in VASP, a plane-wave PAW code, using optB86b-vdW, a nonlocal van der Waals functional, with spin. DFT starts from a learned potential's guess (PET-MAD or PET-OMat) where that lies near the starting structure, and from the starting structure too where the guess goes far. A few collinear magnetic orders are tried wherever a moment survives, and the relaxation keeps the starting symmetry unless such an order lowers it. All this is at 0 K, for perfectly ordered crystals, without zero-point energy, spin–orbit coupling or a Hubbard U. VASP gives the energies, forces and stresses, and our own optimiser moves the atoms and the cell, with the stress corrected for the finite cutoff."}, "values": {"volume_Å3_per_atom": 16.44, "density_g_per_cm3": 7.57, "formation_energy_eV_per_atom": -0.495, "band_gap_eV": 0.0, "magnetic_order": "none"}, "structure": {"cell": {"a": 3.283, "b": 9.921, "c": 4.037}, "sites": [["Zr", "4c", 0, 0.1391, 0.25], ["Ni", "4c", 0, 0.4163, 0.25]], "relaxed_in": "optB86b-vdW", "starting_structure": "a measured one from the Crystallography Open Database", "before_relaxation": {"space_group": "Cmcm", "cell": {"a": 3.268, "b": 9.937, "c": 4.101}, "sites": [["Zr", "4c", 0, 0.1391, 0.25], ["Ni", "4c", 0, 0.4183, 0.25]]}}, "measured": ["Measured at an unlisted temperature: a = 3.268 Å, b = 9.937 Å and c = 4.101 Å (Kirkpatrick et al., Acta Crystallographica 15, 252, 1962; COD 2310219). The relaxed volume is 1.3% smaller. In the measured cell, the relaxed fractional coordinates put every atom within 0.02 Å of its measured place."], "notes_on_the_results": {"notes": ["Relaxed ZrNi: space group Cmcm, 4 atoms in the primitive cell, 16.44 Å³ per atom, 7.57 g/cm³", "Neighbours: Zr has 7 Ni (4 at 2.66 and 3 at 2.75 Å) and 8 Zr (2 at 3.28, 4 at 3.41 and 2 at 3.42 Å). Ni has 2 Ni at 2.61 Å and 7 Zr (4 at 2.66 and 3 at 2.75 Å).", "Formation energy: −0.495 eV per atom, from hcp Zr (space group P6_3/mmc) and ferromagnetic fcc Ni (space group Fm-3m).", "Magnetism: no moments. No lower state came from starting with parallel or opposed spins.", "Band gap (optB86b-vdW): none, so it is a metal. The density of states at the Fermi level, averaged over about 0.1 eV, is 0.63 per eV per atom."]}, "run_times": {"this_calculation": ["VASP, optB86b-vdW single point, 11 runs (light settings): from 36 s (4 atoms, 72 k-points, spin-polarised) to 4.2 min (8 atoms, 192 k-points, spin-polarised) on 16 vCPUs, summing to 16 min.", "The learned potential PET-OMat, finite-difference Hessian to precondition DFT's relaxation, 2 runs (4 atoms): 10 to 11 s each on 4 vCPUs (Intel Xeon).", "VASP, optB86b-vdW relaxation, 2 runs (4 atoms): 4.6 min (270 k-points, 5 steps) and 9.1 min (1,728 k-points, 4 steps) on 16 vCPUs.", "VASP, optB86b-vdW single point with band energies (4 atoms, 648 k-points, bands at 268 k-points): 1.9 min on 16 vCPUs (Intel Xeon).", "Together these used 8.4 vCPU-hours."]}}